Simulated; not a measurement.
{"formula": "EuMoO4Cl", "space_group": "P-1", "property": "effective masses", "method": {"name": "r²SCAN without spin–orbit coupling or phonons, as the bare bands' conductivity masses, averaged over each edge's carriers at 300 K", "program": "The DFT code and BoltzTraP2 26.3.1"}, "notes": ["A carrier's mass is the harmonic mean over directions.", "The distance to the next band is the least at one k-point, among the states within 0.1 eV of the edge.", "A density-of-states mass is that of one band with both spins which would hold as many carriers.", "Spin–orbit coupling on its heavy atoms can change the masses markedly.", "The moments are held in their order, which a real crystal may have lost at 300 K. Another order, even of nearly the same energy, can halve or double a heavy mass.", "Values are capped at 50 mₑ. A heavier mass is only rough, and the interpolation's noise can make it far too light.", "Coordinates of k are in the reciprocal axes of the conventional cell.", "The remaining notes are on the crystal's structure and ground state.", "r²SCAN puts Eu's filled 4f levels too high, which narrows the gap of a compound of divalent Eu or closes it, and its volume can be 5% too small. It also binds trivalent Eu too weakly, by about 0.6 eV for each Eu atom beyond its usual error, in our test against measurement.", "Beside the open 4f shell of trivalent Ce, Eu or Yb, the gap in r²SCAN usually opens at the 4f levels, and was 4 to 8 times too narrow in our tests on five oxides.", "r²SCAN can choose the wrong magnetic order, or give one to a crystal that really has none."], "caution": "Some of these results are doubtful; see the notes after them.", "values": {"electron_mass_mₑ": 21, "electron_masses_by_direction_mₑ": {"at 10° from [111]": 13, "at 4° from [01−1]": 29, "at 15° from the normal to the bc plane": 33}, "electron_density_of_states_mass_mₑ": 13, "effective_density_of_conduction_states_at_300_K_per_cm3": 1.1e+21, "conduction_bottom_at": "Γ", "distance_to_the_next_conduction_band_of_its_spin_eV": 0.0, "distance_to_the_conduction_bottom_of_the_other_spin_eV": 3.07, "hole_mass_mₑ": 3.7, "hole_masses_by_direction_mₑ": {"along c": 1.3, "at 13° from a": 47, "at 3° from the normal to the ac plane": "over 50"}, "hole_density_of_states_mass_mₑ": 5.5, "effective_density_of_valence_states_at_300_K_per_cm3": 3.3e+20, "valence_top_at": "zone-boundary point k = (0.5, 0, 0)", "distance_to_the_next_valence_band_of_its_spin_eV": 0.09, "distance_to_the_valence_top_of_the_other_spin_eV": 0.14}, "structure": {"cell": {"a": 6.309, "b": 6.467, "c": 6.926, "alpha": 75.81, "beta": 76.96, "gamma": 70.75}, "sites": [["Eu", "2i", 0.2285, 0.2211, 0.3782], ["Mo", "2i", 0.3692, 0.3586, 0.7641], ["O", "2i", 0.1134, 0.4937, 0.662], ["O", "2i", 0.3137, 0.2834, 0.0263], ["O", "2i", 0.4516, 0.4695, 0.3013], ["O", "2i", 0.4856, 0.1186, 0.6466], ["Cl", "2i", 0.0004, 0.9763, 0.2673]], "relaxed_in": "r²SCAN", "starting_structure": "a calculated one from the Materials Project"}, "ground_state": {"method": "r²SCAN", "program": "dft", "energy_above_hull_meV_per_atom": 0, "magnetic_order": "ferromagnetic", "kind_of_order_is_decided_in_this_method": false}, "notes_on_the_results": {"notes": ["Holes, whose edge lies at the zone-boundary point k = (0.5, 0, 0): 1.27 mₑ along c, 46.6 at 13° from a and 230 at 3° from the normal to the ac plane, with a harmonic mean of 3.70. Their density-of-states mass, that of one band with both spins which would hold as many carriers as all their valleys do, is 5.53 mₑ. At the edge's own wavevector, the next band of its spin lies 0.26 eV lower. Among the states within 0.1 eV of the edge, that vertical distance falls to about 0.09 eV. The other spin's edge lies about 0.14 eV lower.", "HSE06 puts the valence top at Γ, so the holes' masses may differ from these.", "The gap of these bands, 0.34 eV, is well under HSE06's, 2.11, so their edges may be other states than the real ones, or have other shapes.", "The remaining notes are on the crystal's structure and ground state.", "The crystal's relaxation began in space group C2/m with 14 atoms in the primitive cell, and didn't keep that symmetry.", "Its Eu has a moment of about 6 μB, which marks it as trivalent, or nearly so. The real trivalent ion has no moment in its ground state, since its orbital moment, which is left out here, cancels its spin. r²SCAN also puts its one empty majority-spin 4f level at or just above the Fermi level, which closes any real gap or makes it far too narrow.", "The magnetic order is undecided, since the lowest states are too close to rank with confidence.", "The gap depends on the order: in r²SCAN and on the same k-points, another state, with opposed spins and no net moment, has a gap that is 0.07 eV wider."], "on_the_method": {"known_error": "We have no test on magnets or on bands as narrow as its electrons' and holes', whose masses depend strongly on the functional, and whose real carriers often hop as small polarons."}}, "run_times": {"this_property": ["r²SCAN single point with band energies, 5 runs (14 atoms, 168 k-points, spin-polarised): from 47 s (bands at 106 k-points) to 99 s (bands at 320 k-points) on 16 vCPUs, summing to 6.1 min.", "BoltzTraP2, band interpolation and Boltzmann transport (14 atoms, 11 bands, 647 irreducible k-points): 16 s on 4 vCPUs (Intel Xeon).", "Together these used 99 vCPU-minutes."]}}